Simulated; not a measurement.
{"formula": "Ti4Fe5Al", "space_group": "P4/mmm", "property": "surface energy and work function", "of": {"face": "(1 0 1)", "termination": "TiFe, with TiFe at 0.58 Å and FeAl at 1.14 Å beneath it as cut"}, "method": {"name": "r²SCAN on a slab", "program": "dft", "known_error": "In our r²SCAN tests, work functions were 0.2 eV too low on average and up to 0.7 (37 faces of 16 crystals), and five elements' mean surface energies within 21% of measurement; compounds' are untested."}, "notes": ["The slab has no spin, so any moment that Fe would take up at the face is left out.", "The surface stress is rough: in our test on one face of a metal, it went from 0.8 to 1.9 N/m with the mesh and the thickness.", "The cut breaks 36.9 Ti–Fe (2.48 to 2.58 Å), 13.8 Fe–Fe (2.89 to 2.92 Å), 11.5 Ti–Ti (2.92 to 2.96 Å), 9.2 Fe–Al (2.52 Å) and 2.3 Al–Al (2.92 Å) bonds per nm², for the two new faces together.", "The slab is bare and stoichiometric. A learned potential (PET-OMat) chose its cut and starting positions, from which r²SCAN relaxed it. A reconstruction may have been missed, and no other thickness was tried.", "The remaining notes are on the crystal's structure and ground state.", "r²SCAN puts the magnetic metals Cr, Fe and Co too low in energy beside many of their compounds, so one that has been made can seem unstable, most of all where that element is among its competing phases."], "structure": {"cell": {"a": 2.924, "c": 14.538}, "sites": [["Ti", "2g", 0, 0, 0.102], ["Ti", "2g", 0, 0, 0.306], ["Fe", "1c", 0.5, 0.5, 0], ["Fe", "2h", 0.5, 0.5, 0.2003], ["Fe", "2h", 0.5, 0.5, 0.4005], ["Al", "1b", 0, 0, 0.5]], "relaxed_in": "r²SCAN", "starting_structure": "a calculated one from the Alexandria database", "slab": {"atoms": 40, "thickness_A": 11.5, "surface_cell": {"a": 2.92, "b": 14.83, "gamma": 90.0}}}, "values": {"surface_energy_J_per_m2": 3.28, "work_function_eV": 3.56, "tensile_surface_stress_averaged_over_directions_N_per_m": 1.8, "outer_atoms_move_out_from_slab_middle_A": {"Ti": -0.07, "Fe": -0.18}}, "ground_state": {"method": "r²SCAN", "program": "dft", "energy_above_hull_meV_per_atom": 50, "magnetic_order": "none"}, "run_times": {"this_property": ["The learned potential PET-OMat, first guess at the structure, which DFT may not use (10 atoms): 6 s on 4 vCPUs (AMD EPYC).", "The learned potential PET-OMat, screening and relaxations of candidate slabs, 4 runs (at most 112 atoms): from 26 s (1 face) to 3.5 min (15 faces) on 16 vCPUs (AMD EPYC), summing to 5.5 min.", "r²SCAN relaxation in a fixed cell, 3 runs (cell with vacuum): from 27 s (10 atoms, 169 k-points, 6 steps) to 3.5 min (40 atoms, 39 k-points, 11 steps) on 16 vCPUs (Intel Xeon), summing to 6.5 min.", "r²SCAN single point (10 atoms, 361 k-points, cell with vacuum): 39 s on 4 vCPUs (Intel Xeon).", "r²SCAN single point, 5 runs: from 20 s (10 atoms, 1,805 k-points) to 2.4 min (40 atoms, 76 k-points, cell with vacuum) on 16 vCPUs, summing to 4.6 min.", "Together these used 4.5 vCPU-hours.", "These runs were for 3 cuts of its faces together."]}}